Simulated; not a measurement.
{"formula": "Cd5TeS4", "space_group": "R3m", "property": "band gap", "method": {"name": "HSE06, without phonons or spin–orbit coupling, but for the values that name the coupling", "program": "dft"}, "notes": ["The change that spin–orbit coupling makes to the gap is from HSE06 made self-consistent with it.", "The gap with the coupling is the one to compare with measurement.", "In our tests on 16 gaps under 4 eV, HSE06 with the coupling was 0.2 eV narrower than measured on average, and it can be 1 eV narrower in an ionic crystal."], "caution": "The crystal's structure or ground state is in some doubt; see the notes after the results.", "values": {"band_gap_eV": 0.62, "gap_type": "direct", "valence_top_at": "Γ", "conduction_bottom_at": "Γ", "least_direct_gap_eV": 0.62, "band_gap_with_spin_orbit_eV": 0.3, "least_direct_gap_with_spin_orbit_eV": 0.3}, "measured": ["Measured on CdS0.8Te0.2 (alloy, wurtzite, P63mc): optical gap 2.0 eV (film, direct allowed transition, optical transmission).", "Measured on CdS0.8Te0.2 (alloy): optical gap 2.0 eV (film, direct allowed transition, Tauc plot)."], "structure": {"cell": {"a": 4.226, "c": 51.896}, "sites": [["Cd", "3a", 0, 0, 0], ["Cd", "3a", 0, 0, 0.1909], ["Cd", "3a", 0, 0, 0.3966], ["Cd", "3a", 0, 0, 0.5883], ["Cd", "3a", 0, 0, 0.7938], ["Te", "3a", 0, 0, 0.6425], ["S", "3a", 0, 0, 0.0485], ["S", "3a", 0, 0, 0.2399], ["S", "3a", 0, 0, 0.4456], ["S", "3a", 0, 0, 0.8427]], "relaxed_in": "r²SCAN+rVV10", "starting_structure": "a calculated one from the Alexandria database"}, "ground_state": {"method": "r²SCAN+rVV10", "program": "dft", "energy_above_hull_meV_per_atom": 33, "band_gap_eV": 0.15, "band_gap_with_spin_orbit_eV": 0.0, "magnetic_order": "none"}, "notes_on_the_results": {"notes": ["The remaining notes are on the crystal's structure and ground state.", "Another structure of this formula, one from the Materials Project in space group I-4m2, lies 10 meV per atom below the crystal."], "on_the_method": {"known_error": "In our tests on 27 semiconductors to which it gave under 1 eV, HSE06 missed the measured gap by 0.2 eV on average."}}, "run_times": {"this_property": ["HSE06 single point with band energies, 2 runs (10 atoms, 64 k-points): 32 s (bands at 1 k-point) and 55 s (bands at 3 k-points) on 16 vCPUs (AMD EPYC).", "HSE06+SOC single point with band energies, 3 runs (10 atoms, 64 k-points): from 3.7 min (bands at 1 k-point) to 4.8 min (bands at 3 k-points) on 32 vCPUs (AMD EPYC), summing to 13 min.", "Together these used 7.3 vCPU-hours."]}}